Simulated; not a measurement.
{"formula": "Lu3Cu4Si4", "space_group": "Immm", "property": "orbital make-up of the electronic states", "method": {"name": "r²SCAN, with Löwdin's projections of the states", "program": "our DFT code", "known_error": "In our tests on 61 crystals, our DFT code and VASP agreed within 0.05 eV on a centre and 1 point on a share nine times in ten, but another choice of orbitals often changes a share by 10 to 60% of itself, and typically moves a centre by 0.1 eV, or by 0.3 for an early metal's d and 0.7 for a metal's p."}, "notes": ["Our DFT code projects the states on free atoms' orbitals, made orthogonal by Löwdin's method, and our own script averages over energy, so counts and shares are approximate.", "A shell's centre is the mean energy of the middle 80% of its filled states, over all its element's atoms, and its marks are the means around their 10% and 90% points. Its count includes its share of the bonds, so a formally empty shell has one too.", "Energies are from the Fermi level, and states are counted down to −12 eV, or −17 for Lu 5d and Si 3p. A shell may have gaps between its marks, so its centre is a mean and needn't be a level. Weight in a distant band can pull a mark far out, and the centre too.", "Densities of states are of both spins, and are converged to about 5%, except beside narrow peaks and in dips. Those at the Fermi level are averaged over about 0.1 eV, so beside a steep edge they take in its tail.", "The rest of the states lies in shells that aren't named, such as most elements' outer s, or in no orbital, as between the atoms. Most metals' empty p shells aren't projected on, so their neighbours' counts and shares take in part of that weight.", "The d shell of Lu is wide enough to take in part of the neighbours' states, so its weight in the filled states and at the Fermi level can be too high.", "r²SCAN puts Lu's filled 4f levels too high, so their centre is too shallow.", "These states are calculated without spin–orbit coupling, which would split Lu 4f."], "structure": {"cell": {"a": 4.036, "b": 6.45, "c": 13.369}, "sites": [["Lu", "2a", 0, 0, 0], ["Lu", "4j", 0.5, 0, 0.3716], ["Cu", "8l", 0, 0.3081, 0.3297], ["Si", "4h", 0, 0.1866, 0.5], ["Si", "4i", 0, 0, 0.2165]], "relaxed_in": "r²SCAN", "starting_structure": "a calculated one from the Materials Project"}, "values": {"filled_shells": {"Lu 5d": {"electrons_per_atom": 2.5, "centre_eV": -3.11, "lower_mark_eV": -8.2, "upper_mark_eV": -0.6}, "Lu 4f": {"electrons_per_atom": 14.0, "centre_eV": -4.69, "lower_mark_eV": -4.8, "upper_mark_eV": -4.5}, "Cu 3d": {"electrons_per_atom": 9.7, "centre_eV": -3.67, "lower_mark_eV": -4.7, "upper_mark_eV": -2.4}, "Si 3p": {"electrons_per_atom": 3.2, "centre_eV": -3.27, "lower_mark_eV": -6.2, "upper_mark_eV": -0.9}}, "states_at_the_fermi_level_per_eV_per_atom": 0.2, "mean_states_per_eV_per_atom_in_ranges_from_the_fermi_level": {"−1.5 to 0 eV": 0.44, "−0.3 to 0 eV": 0.24, "0 to 0.3 eV": 0.15, "0 to 1.5 eV": 0.24}, "shares_at_the_fermi_level_percent": {"Lu 5d": 46, "Si 3p": 29, "Cu 3d": 15, "the rest": 10}, "states_at_the_fermi_level_per_eV_per_atom_of_its_element": {"Lu 5d": 0.33, "Lu 4f": 0.002, "Cu 3d": 0.081, "Si 3p": 0.15}}, "ground_state": {"method": "r²SCAN", "program": "our DFT code", "energy_above_hull_meV_per_atom": 0, "magnetic_order": "none"}, "notes_on_the_results": {"notes": ["Within 1.5 eV of the Fermi level the density of states, per eV and atom and averaged over about 0.1 eV, is highest (0.66) at the lower end of that range. Within 1.5 eV of the Fermi level it is lowest (0.13) at +0.25 eV."]}, "run_times": {"this_property": ["Our DFT code, r²SCAN single point with density of states (11 atoms, 9×9×9 k-mesh, 17×17×17 k-mesh for the density of states): 69 s on 16 vCPUs (AMD EPYC)."]}}